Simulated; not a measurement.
{"formula": "TaV2Mo", "space_group": "P4/mmm", "property": "magnetic ground state among collinear orders", "method": {"name": "r²SCAN", "program": "dft", "known_error": "On metals of V to Ni other than oxides and halides in our tests, it told rightly whether a magnet has a net moment or is an antiferromagnet in 82 of 96, made strong magnets' net moments 14% too large on average, and gave moments to 13 of 22 that have no magnetic order. Its competing phases and elements may have used any of our builds. Put on one zero, their energies agreed within 0.13 meV per atom in nine of ten, but about one magnetic run in fifty ended in another state."}, "notes": ["The moments are spins alone, and a site's is that within a sphere whose radius is about 0.4 of its atom's shortest bond.", "The values with spin–orbit coupling rest on a further run, with no atom moved and the spins started along c. All the others leave it out.", "Plain r²SCAN's moments in the antiferromagnetic metals that we tested were about right where the measured ones are large, but 1 to 2 μB too high where those are about 2 μB or less. Plain r²SCAN also gives moments, small or large, to many metals that have no magnetic order."], "structure": {"cell": {"a": 3.094, "c": 6.271}, "sites": [["Ta", "1a", 0, 0, 0], ["V", "2h", 0.5, 0.5, 0.2629], ["Mo", "1b", 0, 0, 0.5]], "relaxed_in": "r²SCAN", "starting_structure": "a calculated one from the Alexandria database"}, "values": {"magnetic_order": "antiferromagnetic", "kind_of_order_is_decided_in_this_method": false, "net_moment_μB_per_formula_unit": 0.0, "site_moments_μB": {"V": [0.39, -0.39]}, "with_spin_orbit": {"sizes_of_spin_moments_μB": {"V": 0.41}}, "without_it_on_the_same_k_points": {"sizes_of_spin_moments_μB": {"V": 0.41}}}, "ground_state": {"method": "r²SCAN", "program": "dft", "energy_above_hull_meV_per_atom": 110}, "notes_on_the_results": {"notes": ["The magnetic order is undecided, since the lowest states are too close to rank with confidence. The values are for one of them. Spins are parallel out to 2.97 Å, and opposed in all of the V–V pairs at 3.09 Å and in all at 3.30 Å. The spins form (111) layers 1.1 Å apart, two up and two down. DFT often gives a metal weak moments that the real one lacks, so this one's may not be real.", "This is the lowest state found from 14 collinear starts. With the two compared states relaxed and with the full k-points, this state lies 2.0 meV per V below the state without moments."]}}